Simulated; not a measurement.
{"property": "binding of a point defect to a dislocation", "host": "InP", "host_structure": "zinc-blende", "dislocation": "Lomer edge dislocation", "burgers_vector": "1/2⟨110⟩, 4.18 Å long", "line": "⟨110⟩", "glide_plane": "{001}", "core": "P core", "form": "5/7 ring (rings as seen along the line)", "defect": "Cu in place of In", "series": ["Substitutes for In, and its vacancy, at the Lomer edge dislocation (P core) in InP, by defect", "Cu in place of In at the dislocations of InP, by dislocation"], "definition": "The defect's energy in the perfect crystal less that at its best place found at the core, each over the same cell without it, so that a positive value means attraction. The defect is defined by the atoms added and removed, and may take any shape. The main value has the Fermi level at the middle of each method's own gap, and on each side the charge that HSE06 makes stable there, among those found. The cores' own bands keep their filling.", "cell": "A periodic cell of 560 atoms, 16.7 Å long along the line, has two straight dislocations of opposite sign. Each lies 21 Å from the nearest other, and the cell was strained to cancel its mean stress, except along the line. The two cores are chemically unlike, and can carry opposite charges, which shifts each one's electrostatic potential. One dislocation takes the defect.", "method": "Plane-wave PAW DFT in our DFT code, at 0 K, with no vibrations or spin–orbit coupling. Every run has a cutoff of 330 eV (the middle of its fade, and below the program's default for many elements) and Gaussian smearing of 0.01 eV. r²SCAN relaxed the structures, at its own lattice. The values in HSE06 and a dielectric-dependent r²SCAN hybrid (10.3% exact exchange, which is 1/ε∞ in r²SCAN) are single points on those. Each supercell's energy follows our DFT code's search for lower electronic states, magnetic ones included. The reference is a perfect supercell of 576 atoms with the same length along the line. Forces are under 0.02 eV/Å, at the k-point (¼, ¼, ¼). Charged cells have Kumagai and Oba's correction, with r²SCAN's static permittivity (a mean of 12.7), and the two cells are aligned by the potential at the atoms farthest from the cores. A charge counts only where our own test finds its carriers bound to the defect, and not spread through the cell or along a core. A carrier that only a hybrid's own relaxation would trap is missed.", "search": "At the core the learned potential PET-MAD made 55 relaxations, from unlike sites and from random leaps. At each charge of the main search another learned potential relaxed 34 starts. DFT relaxed 15 structures: the lowest of those and some sites picked for their strain or bonding, and at other charges its own lowest and some with a bond opened. The perfect crystal was searched likewise, with 7 in DFT.", "known_errors": "This kind of calculation missed its small check against measurements. In Si, r²SCAN binds neutral O 44% and neutral B 90% more strongly than measured, and neutral Au 53% more weakly, though measurements average over sites. A weaker check of sites, mostly against images of nitride alloys, passed with 9 of 10: in eight cases in GaN, AlN and diamond (four from one experiment) r²SCAN puts the solute on the observed side of the core, as its size alone would, and in GaN it picks the dislocation that gathers more Al, but not the one that gathers more Mg. Binding energies in other hosts, and the charge levels, are unchecked. In 15 repeats, a cell with 1.8 times the atoms changed r²SCAN's binding by 0.025 eV (3%) on average, and by up to 0.08 eV (20%) for a charged dopant in GaAs. In 5, a longer line changed it by 0.016 eV (1%) on average. In 29 random cases, two searches from different seeds, one twice as wide and neither with exchanges of atoms, gave main values within 0.05 eV in 25. For a vacancy and an interstitial in SiC they differed by 0.6 and 0.7 eV (19 and 66%). In 6 cases the energy at some charge differed by over 0.1 eV, so the other charges and the levels are less sure. On 67 bindings in 14 semiconductors, r²SCAN in VASP differed by 0.024 eV (2%) on average, and at most by 0.18 eV (43%), for Cu in InP. That leaves out five in which VASP ended in another spin state, and those in which it gave no value. In 58 tests of r²SCAN, PBEsol and RPBE on small cells, these settings gave forces within 0.5% of those at 600 eV with the default cores.", "doubts": ["A charged defect's binding here includes the electrostatic potential of a charged line, which depends on the distance to the other core, and in a real crystal on its screening.", "Some of these results are doubtful; see the notes after them."], "charge": {"at_the_core": -1, "in_the_perfect_crystal": -2}, "binding_energy_eV": {"r²SCAN": 1.02, "HSE06": 1.08, "dielectric-dependent r²SCAN hybrid": 1.07}, "agreement": "All find attraction. They span 0.06 eV, or 6% of their mean size.", "by_charge": {"+2": {"r²SCAN at the core": "not calculated", "r²SCAN in the perfect crystal": "leaves holes in a band"}, "+1": {"r²SCAN at the core": "leaves holes in a band", "r²SCAN in the perfect crystal": "4 P at 2.32–2.33 Å, 3.0 μB"}, "0": {"r²SCAN at the core": "changes the other dislocation's bonds, probably by passing carriers to it", "r²SCAN in the perfect crystal": "4 P at 2.31–2.34 Å, 2.0 μB"}, "−1": {"r²SCAN at the core": "4 P at 2.25–2.33 Å, 1.0 μB", "r²SCAN in the perfect crystal": "4 P at 2.33 Å, 1.0 μB", "binding_eV": {"r²SCAN": 1.02, "HSE06": 1.1}}, "−2": {"r²SCAN at the core": "4 P at 2.25–2.30 Å, 0.0 μB", "r²SCAN in the perfect crystal": "4 P at 2.31 Å, 0.0 μB", "binding_eV": {"r²SCAN": 0.81, "HSE06": 0.82}}}, "charge_levels": {"about": "Transitions between the charges that count, in eV above the perfect crystal's valence edge, so with no shallow, hydrogen-like ones. HSE06 has only the charges that r²SCAN makes stable in or near its gap, at the core or in the crystal. The core's are given only within the window in which the clean core stays neutral, as judged by the clean array's bands and by opening a bond to trap two carriers.", "r²SCAN": {"crystal's_gap": 1.03, "in_the_perfect_crystal": {"0/−1": 0.2, "−1/−2": 0.51}, "window": [0.37, 0.61], "at_the_core": "none found", "binding_eV_with_the_Fermi_level_at_the_window's_ends": [1.02, 0.92]}, "HSE06": {"crystal's_gap": 1.36, "in_the_perfect_crystal": {"0/−1": 0.21, "−1/−2": 0.65}, "window": [0.44, 0.91], "at_the_core": "none found", "binding_eV_with_the_Fermi_level_at_the_window's_ends": [1.1, 0.85]}}, "structures_in_r²SCAN": {"about": "Of the main states. Atoms are given in Å from the guest, with z along the line, and at the core y normal to {001}. The crystal's nearest neighbours are 2.56 Å apart. A Löwdin charge depends on its basis, and suits only a comparison of the two places.", "clean_core": {"period_ang": 4.18, "in_8.35_ang_of_line": {"rings_of_3_4_5_or_7_atoms": {"5": 4, "7": 4}, "atoms_without_their_four_usual_neighbours": {"P bonded to 3 In and 1 P": 4}}, "shortest_and_longest_bonds_ang": {"In–P": [2.47, 2.72], "P–P": [2.23, 2.23]}, "least_and_greatest_bond_angle_deg": [92, 129]}, "at_the_core": {"ang_from_the_core's_middle": 2.4, "side": "the extra half-plane's (compressed)", "clean_site's_Voronoi_volume_percent_over_the_crystal's": -5.1, "clean_site's_neighbours": {"P": 4}, "electron's_potential_energy_at_the_clean_site_over_the_far_atoms'_eV": -0.19, "nearest_atoms": "4 P at 2.25–2.33 Å", "ang_off_its_site": 0.12, "host_atoms_that_moved_over_0.3_bonds": 0, "Lowdin_charge_e": 0.82, "moment_added_to_the_cell_muB": 1.0, "guest's_Hirshfeld_moment_muB": 0.23, "charge_correction_eV": 0.05, "atoms": ["Cu 0.00 0.00 0.00", "P 1.49 1.69 0.00", "P -1.80 1.35 0.00", "P 0.59 -1.16 1.94", "P 0.59 -1.16 -1.94", "In 3.40 0.09 0.00", "In -3.65 -0.35 0.00", "P 2.81 -1.29 2.09", "P 2.81 -1.29 -2.09", "In -0.91 -3.22 2.08", "In -0.91 -3.22 -2.09", "In 1.69 3.12 -2.03", "In 1.69 3.12 2.03", "In -0.03 0.08 4.10", "In -0.03 0.08 -4.10", "In -2.22 2.81 2.02", "In -2.22 2.81 -2.02", "P -3.23 -1.82 -2.09", "P -3.23 -1.82 2.09"]}, "in_the_perfect_crystal": {"nearest_atoms": "4 P at 2.31 Å", "ang_off_its_site": 0.0, "host_atoms_that_moved_over_0.3_bonds": 0, "Lowdin_charge_e": 0.76, "moment_added_to_the_cell_muB": 0.0, "charge_correction_eV": 0.22, "atoms": ["Cu 0.00 0.00 0.00", "P -2.18 -0.77 0.00", "P 1.09 -0.77 -1.89", "P 0.00 2.31 0.00", "P 1.09 -0.77 1.89", "In -2.39 -3.29 0.00", "In -3.54 -0.03 -2.00", "In -3.54 -0.03 2.00", "In -1.15 3.35 2.00", "In -1.15 3.35 -2.00", "In 1.20 -3.29 -2.07", "In 1.20 -3.29 2.07", "In 2.31 3.35 0.00", "In 3.50 -0.03 2.07", "In 3.50 -0.03 -2.07", "In 0.05 -0.03 -4.08", "In 0.05 -0.03 4.08"]}}, "notes_on_the_results": {"doubts": ["So whatever happens over about 5 Å from a core may owe more to the cell than to a lone dislocation."]}, "run_times": ["r²SCAN relaxation of the host alone in the dipole's cell, with a search for lower electronic states, in our DFT code (560 atoms): 52 s on one H200.", "a search of a defect's sites and shapes, with the learned potential PET-MAD, 2 runs (560 to 576 atoms): 194 to 267 s each on 16 vCPUs (AMD EPYC).", "r²SCAN relaxation of the defect in the dipole's cell, with a search for lower electronic states, in our DFT code, 15 runs (560 atoms): 73 to 328 s each on one H100.", "relaxations with a learned potential, and not DFT, 10 runs (560 to 576 atoms): 4 to 9 s each on one shared H100.", "HSE06 single point of the defect in the dipole's cell, with a search for lower electronic states, in our DFT code, 3 runs (560 atoms): 131 to 157 s each on one H100.", "HSE06 single point of the host alone in the dipole's cell, with a search for lower electronic states, in our DFT code (560 atoms): 99 s on one H200.", "r²SCAN relaxation of carriers that the clean core traps, in the dipole's cell, with a search for lower electronic states, in our DFT code, 2 runs (560 atoms): 76 to 107 s each on one H200.", "dielectric-dependent r²SCAN hybrid single point of the defect in the dipole's cell, with a search for lower electronic states, in our DFT code (560 atoms): 176 s on one H100.", "dielectric-dependent r²SCAN hybrid single point of the host alone in the dipole's cell, with a search for lower electronic states, in our DFT code (560 atoms): 132 s on one H200.", "r²SCAN relaxation of the host alone in the perfect supercell, with a search for lower electronic states, in our DFT code (576 atoms): 46 s on one H100.", "r²SCAN relaxation of the defect in the perfect supercell, with a search for lower electronic states, in our DFT code, 7 runs (576 atoms): 73 to 548 s each on one H100.", "HSE06 single point of the defect in the perfect supercell, with a search for lower electronic states, in our DFT code, 4 runs (576 atoms): 151 to 304 s each on one H100.", "HSE06 single point of the host alone in the perfect supercell, with a search for lower electronic states, in our DFT code (576 atoms): 111 s on one H200.", "dielectric-dependent r²SCAN hybrid single point of the defect in the perfect supercell, with a search for lower electronic states, in our DFT code (576 atoms): 174 s on one H100.", "dielectric-dependent r²SCAN hybrid single point of the host alone in the perfect supercell, with a search for lower electronic states, in our DFT code (576 atoms): 148 s on one H200."]}